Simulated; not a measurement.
{"formula": "ZnNiOS", "space_group": "P6_3mc", "property": "magnetic ordering temperature, exchange couplings and magnons", "method": {"name": "r²SCAN fit to collinear orders' energies, with a classical Monte Carlo", "program": "The DFT code and UppASD 6.0.2", "known_error": "On insulators in our tests, it came within a quarter of the measured ordering temperature for 8 of 17, and was mostly too high."}, "notes": ["These values belong to the calculated collinear order, which may well not be the real one, and another order would have others.", "The couplings are from the energies of collinear orders, with the relaxed crystal held. 14 runs were made, in cells of up to 32 atoms. The k-meshes have 24 to 98 points. The order's distortion, which is averaged out of the structure, is left out of these runs too. It lowers the calculated order, so the model can understate that order's stability and its ordering temperature.", "The model leaves out anisotropy, which can hold a collinear order against a small gain.", "The Curie–Weiss temperature is much rougher than an ordering temperature, and can have the wrong sign where couplings compete.", "A coupling's neighbours are the number of such pairs that an atom of its first site has, on average.", "With the same couplings, quantum spins S would have mean-field and Curie–Weiss temperatures (S + 1)/S times as large as these classical ones.", "For Cr, Mn, Fe and Ni, r²SCAN's couplings are about 1.2 to 2.2 times too strong (judging by Alaei et al., arXiv:2504.15764). Classical spins order too low, which partly hides that in the temperature.", "The remaining notes are on the crystal's structure and ground state.", "A non-collinear magnetic order, of which none was calculated, may be lower.", "r²SCAN can choose the wrong magnetic order, or give one to a crystal that really has none."], "caution": "Some of these results are doubtful; see the notes after them.", "structure": {"cell": {"a": 3.377, "c": 11.082}, "sites": [["Zn", "2a", 0, 0, 0], ["Ni", "2b", "1/3", "2/3", 0.241], ["O", "2a", 0, 0, 0.1679], ["S", "2b", "1/3", "2/3", 0.8838]], "relaxed_in": "r²SCAN", "starting_structure": "a calculated one from the Open Quantum Materials Database"}, "values": {"neel_temperature_K": null, "mean_field_temperature_K": null, "curie_weiss_temperature_K": -152, "model_keeps_the_order": false, "magnon_bandwidth_meV": null, "mean_spins_with_what_they_induce_μB": {"Ni": 2.0}, "chief_couplings": [{"pair": "Ni–Ni", "distance_Å": 3.38, "neighbours": 6, "spins": "67% opposed", "J_meV": -3.5}, {"pair": "Ni–Ni", "distance_Å": 6.75, "neighbours": 6, "spins": "67% opposed", "J_meV": -3.07}]}, "ground_state": {"method": "r²SCAN", "program": "dft", "energy_above_hull_meV_per_atom": 264, "magnetic_order": "antiferromagnetic"}, "notes_on_the_results": {"notes": ["They are fitted to E = −Σ J e·e over pairs of unit vectors, so a positive J favours parallel spins. There are 5 couplings, out to 6.8 Å, which take in those of longer bonds. Of the couplings, 3 are too small to tell from none, and taken as none. The fit misses the energies by 1.1 meV per spin, where those energies span 29 meV per spin. So large a misfit could hide weak couplings that matter, so the results are rough.", "All of one atom's couplings add up to: Ni +13.1 meV. In such a sum each counts as positive where it favours this order. In the model, parallel spins lie 26 meV per spin above this order, with the structure held.", "Cooled in UppASD, the model ends in a spiral or canted state, 3.3 meV per spin below this order. That gain is 33.3% of the cooled state's energy. In that state the Ni–Ni pairs at 3.38 Å that are parallel in this order have a mean cosine of −0.50, and the Ni–Ni pairs at 6.75 Å that are parallel in this order have a mean cosine of −0.50.", "In a classical Monte Carlo (UppASD) the cooled state orders at 39 K, against 76 K in mean field. Since that state isn't the collinear order that was calculated, neither of its temperatures is given as a value. In one direction its order has next to no stiffness, since its layers or chains are hardly coupled or since couplings cancel, and a lone layer or chain of such spins never quite orders. So the Monte Carlo's figure is only an estimate: the temperature at which the order spreads across the finite sample that was simulated, or across one of its layers. Whether and where the real crystal orders would depend on its anisotropy and on quantum fluctuations, which are left out.", "The remaining notes are on the crystal's structure and ground state.", "In its magnetic order, a distortion strains the crystal by up to 0.2% and shifts atoms by up to 0.01 Å, which is averaged out in the structure that is given.", "Without a U, the gap in r²SCAN of a compound with moments on an open d shell can be several times too narrow."]}, "run_times": {"this_property": ["r²SCAN single point, 13 runs (spin-polarised): from 12 s (8 atoms, 98 k-points) to 94 s (32 atoms, 24 k-points) on 4 vCPUs (AMD EPYC), summing to 8.7 min.", "r²SCAN single point (32 atoms, 24 k-points, spin-polarised): 23 s on 16 vCPUs (AMD EPYC).", "UppASD, classical Heisenberg Monte Carlo temperature scan with the model's ground state (8 spins and 48 couplings per cell, supercells of some thousands of spins): 37 s on 16 vCPUs (Intel Xeon).", "Together these used 51 vCPU-minutes."]}}